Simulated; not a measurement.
{"formula": "NiRhSb6", "space_group": "C2/m", "property": "electric field gradients and quadrupole couplings", "method": {"name": "r²SCAN+rVV10", "program": "our DFT code", "known_error": "In our tests on 74 crystals, 83 quadrupole couplings of various elements lay typically 10% from the measured ones, and within 25% four times in five, though small ones can be far off."}, "notes": ["The gradients are for atoms at rest. Vzz is the tensor's principal value of largest size. A coupling is the size of eQVzz/h, for the isotope's tabulated quadrupole moment Q (Stone, IAEA, INDC(NDS)-0833, 2021). A site's number counts its element's sites in the structure's order.", "Spin–orbit coupling is left out, which can move the gradients at and beside Sb. In our tests it moved some heavy elements' by next to nothing, and Bi's in Bi₂Se₃ by over half.", "The gradient at Ni is less sure than the known error says. In our repeats of gradients over 0.3 × 10²¹ V/m² that passed our other checks, our DFT code's and VASP's sizes differed by over a quarter at 17 of 48 sites of Ni and 12 of 44 of Ir, against 4% of all others."], "caution": "Some of these results are doubtful; see the notes after them.", "values": {"sites": {"Ni": {"Vzz_1e21_V_per_m2": -1.77, "asymmetry": 0.47, "isotope": "61Ni", "quadrupole_coupling_size_MHz": 6.94, "highest_NQR_line_MHz": 3.6}, "Rh": {"Vzz_1e21_V_per_m2": -2.4, "asymmetry": 0.24}, "Sb1": {"Vzz_1e21_V_per_m2": -16.8, "asymmetry": 0.91, "Vzz_axis": "along b", "isotope": "121Sb", "quadrupole_coupling_size_MHz": 220, "highest_NQR_line_MHz": 59.0}, "Sb2": {"Vzz_1e21_V_per_m2": -7.54, "asymmetry": 0.9, "Vzz_axis": "along b", "isotope": "121Sb", "quadrupole_coupling_size_MHz": 99.0, "highest_NQR_line_MHz": 26.6}, "Sb3": {"Vzz_1e21_V_per_m2": -14.0, "asymmetry": 0.66, "Vzz_axis": "at 38° to its shortest bond (to Ni)", "isotope": "121Sb", "quadrupole_coupling_size_MHz": 184, "highest_NQR_line_MHz": 51.4}, "Sb4": {"Vzz_1e21_V_per_m2": -14.1, "asymmetry": 0.63, "Vzz_axis": "at 38° to its shortest bond (to Ni)", "isotope": "121Sb", "quadrupole_coupling_size_MHz": 184, "highest_NQR_line_MHz": 51.9}}}, "structure": {"cell": {"a": 13.023, "b": 9.231, "c": 9.209, "beta": 134.99}, "sites": [["Ni", "4e", 0.25, 0.25, 0], ["Rh", "4f", 0.25, 0.25, 0.5], ["Sb", "4i", 0.1531, 0, 0.312], ["Sb", "4i", 0.1589, 0, 0.9951], ["Sb", "8j", 0.0038, 0.3383, 0.6604], ["Sb", "8j", 0.1617, 0.3438, 0.1581]], "relaxed_in": "r²SCAN+rVV10", "starting_structure": "a calculated one from the Alexandria database"}, "ground_state": {"method": "r²SCAN+rVV10", "program": "our DFT code", "energy_above_hull_meV_per_atom": 27, "magnetic_order": "none"}, "notes_on_the_results": {"notes": ["By Löwdin's projections, Sb1's p orbital along the axis of Vzz holds 1.18 electrons, and the two across it 1.03 each on average; Sb3's p orbital along the axis of Vzz holds 1.17 electrons, and the two across it 1.05 each on average; Sb4's p orbital along the axis of Vzz holds 1.18 electrons, and the two across it 1.05 each on average. These counts move charge from anions to cations, so they compare only between sites with like neighbours, and to about 0.03 electron. In our tests an imbalance of under 0.2 electron followed the gradient poorly.", "At Ni and Rh, a coarser mesh of k-points may change the gradient by up to a quarter, or by 0.04 × 10²¹ V/m² where it is small.", "Where the asymmetry is near 1, Vzz's sign and axis say little."]}, "run_times": {"this_property": ["Our DFT code, r²SCAN+rVV10 single point with electric field gradients, 2 runs (16 atoms): 16 s (256 k-points) and 29 s (500 k-points) on 16 vCPUs (AMD EPYC).", "Our DFT code, r²SCAN+rVV10 single point (16 atoms, 256 k-points): 29 s on 16 vCPUs (AMD EPYC).", "Together these used 20 vCPU-minutes."]}}